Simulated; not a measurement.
{"formula": "AgAu3Ga", "space_group": "P2_1/m", "property": "orbital make-up of the electronic states", "method": {"name": "r²SCAN, with Löwdin's projections of the states", "program": "our DFT code", "known_error": "In our tests on 61 crystals, our DFT code and VASP agreed within 0.05 eV on a centre and 1 point on a share nine times in ten, but another choice of orbitals often changes a share by 10 to 60% of itself, and typically moves a centre by 0.1 eV, or by 0.3 for an early metal's d and 0.7 for a metal's p."}, "notes": ["Our DFT code projects the states on free atoms' orbitals, made orthogonal by Löwdin's method, and our own script averages over energy, so counts and shares are approximate.", "A shell's centre is the mean energy of the middle 80% of its filled states, over all its element's atoms, and its marks are the means around their 10% and 90% points. Its count includes its share of the bonds, so a formally empty shell has one too.", "Energies are from the Fermi level, and states are counted down to −12 eV, or −17 for Ga 4s and Ga 4p. A shell may have gaps between its marks, so its centre is a mean and needn't be a level. Weight in a distant band can pull a mark far out, and the centre too.", "Densities of states are of both spins, and are converged to about 5%, except beside narrow peaks and in dips. Those at the Fermi level are averaged over about 0.1 eV, so beside a steep edge they take in its tail.", "These states are calculated without spin–orbit coupling, which would split Au 5d."], "caution": "Some of these results are doubtful; see the notes after them.", "structure": {"cell": {"a": 6.982, "b": 2.979, "c": 8.758, "beta": 106.55}, "sites": [["Ag", "2e", 0.0537, 0.25, 0.151], ["Au", "2e", 0.2172, 0.25, 0.724], ["Au", "2e", 0.6549, 0.25, -0.0409], ["Au", "2e", 0.7787, 0.25, 0.5572], ["Ga", "2e", 0.4599, 0.25, 0.308]], "relaxed_in": "r²SCAN", "starting_structure": "a calculated one from the Alexandria database"}, "values": {"filled_shells": {"Ag 4d": {"electrons_per_atom": 9.8, "centre_eV": -4.81, "lower_mark_eV": -6.4, "upper_mark_eV": -3.2}, "Au 5d": {"electrons_per_atom": 9.7, "centre_eV": -4.6, "lower_mark_eV": -6.4, "upper_mark_eV": -2.8}, "Ga 4s": {"electrons_per_atom": 1.3, "centre_eV": -6.69, "lower_mark_eV": -10.0, "upper_mark_eV": -1.0}, "Ga 4p": {"electrons_per_atom": 2.3, "centre_eV": -4.47, "lower_mark_eV": -8.2, "upper_mark_eV": -0.7}}, "states_at_the_fermi_level_per_eV_per_atom": 0.31, "mean_states_per_eV_per_atom_in_ranges_from_the_fermi_level": {"−1.5 to 0 eV": 0.31, "−0.3 to 0 eV": 0.29, "0 to 0.3 eV": 0.3, "0 to 1.5 eV": 0.28}, "shares_at_the_fermi_level_percent": {"Ga 4p": 24, "Au 5d": 19, "Ga 4s": 11, "Ag 4d": 3, "the rest": 42}, "states_at_the_fermi_level_per_eV_per_atom_of_its_element": {"Ag 4d": 0.053, "Au 5d": 0.097, "Ga 4s": 0.17, "Ga 4p": 0.38}}, "ground_state": {"method": "r²SCAN", "program": "our DFT code", "energy_above_hull_meV_per_atom": 67, "magnetic_order": "none"}, "notes_on_the_results": {"notes": ["Within 1.5 eV of the Fermi level the density of states, per eV and atom and averaged over about 0.1 eV, is highest (0.37) at the upper end of that range. Within 1.5 eV of the Fermi level it is lowest (0.23) at +1.00 eV.", "The rest of the states lies in shells that aren't named, such as most elements' outer s, or in no orbital, as between the atoms. At the Fermi level it is so large that the named shells are a poor description. Most metals' empty p shells aren't projected on, so their neighbours' counts and shares take in part of that weight.", "The remaining notes are on the crystal's structure and ground state.", "The crystal's relaxation moved far from the starting structure.", "Started from a learned potential's guess instead, DFT relaxes the crystal into another form, with space group P2_1/m and 18.08 Å³ per atom, which is 22 meV per atom lower, and which the energy above the hull doesn't count."]}, "run_times": {"this_property": ["Our DFT code, r²SCAN single point with density of states (10 atoms, 360 k-points, 1,760-point k-mesh for the density of states): 46 s on 16 vCPUs (AMD EPYC)."]}}